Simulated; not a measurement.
{"series": "COOH* → CO2* + H* on Ru(10-15)", "what_changes": "the layer that covers the face", "about": "These values are gathered from the members' own records, and the series may have further members that aren't given here. A pair of members is compared in the methods that have both. The methods disagree on it if two put it in opposite orders, each by more than any stated margin, and it's otherwise too close to tell if one is within that margin. Signs are counted likewise. A percentage is null where the mean size is within the margin. Agreement between methods doesn't show that they're right.", "quantities": [{"quantity": "the top above the reactants, in eV", "methods_and_checks": ["Plane-wave PAW DFT. rev-vdW-DF2 made the structures and vibrations, from starts that learned potentials proposed, and r²SCAN+rVV10, optB88-vdW and RPBE are single points on those structures. optB88-vdW is close kin to rev-vdW-DF2, so their agreement shows little. RPBE has no dispersion, so it binds large fragments too weakly, to the slab and to each other. A star marks what is adsorbed. Energies are electronic, with no zero-point energy unless they say so. PET-MAD ran with D3 dispersion. A covered cell keeps its whole layer, and no barrier to getting through that is counted. Against 15 barriers of small molecules on Ru, Rh, Ir and NiAl, derived from measurements (three are those of functionals that match molecular beams, one of them RPBE), the mean absolute error was 0.41 eV (46% of the mean size) in rev-vdW-DF2, 0.50 (55%) in r²SCAN+rVV10, 0.35 (39%) in optB88-vdW and 0.16 (18%) in RPBE. On average rev-vdW-DF2 put the 7 from the gas 0.56 eV (77%) too low, the 5 splittings on the surface 0.29 eV (31%) too low and the 3 recombinations 0.28 eV (22%) too high. In rev-vdW-DF2, 29 differences between them of over 0.2 eV (0.87 on average) were 58% off, and 86% had the right sign. So rev-vdW-DF2 missed our pass mark (0.2 eV and 25%, with differences under 50% off and 85% right in sign). RPBE met it. Trends between faces are barely tested. No measured case had a halogen, a precursor or a large ligand, or was on Mo or a silicide. That check is of clean faces. Among spectators only two values were checked, water's binding among O on Ru and CO's barrier to burning among O on Rh (with 0.44 of a layer, against the measured 0.5), and the mean absolute error was 0.18 eV (20% of the mean size) in rev-vdW-DF2, 0.33 (37%) in r²SCAN+rVV10, 0.18 (21%) in optB88-vdW and 0.27 (30%) in RPBE. These are too few for a pass."], "members": [{"member": "none", "rev-vdW-DF2": 0.75, "r²SCAN+rVV10": 0.75, "optB88-vdW": 0.8, "RPBE": 1.05}, {"member": "CO*, 12 in the cell, or 8.9 a nm²", "note": "Its own record lists doubts. ", "rev-vdW-DF2": 0.9, "r²SCAN+rVV10": 0.88, "optB88-vdW": 1.17, "RPBE": 1.61}], "agreement": {"margin": 0.05, "all methods but RPBE": {"on_each_member's_sign": {"agree": 2, "disagree": 0}, "on_each_pair's_order": {"agree": 1, "disagree": 0}}, "all methods": {"on_each_member's_sign": {"agree": 2, "disagree": 0}, "on_each_pair's_order": {"agree": 1, "disagree": 0}}, "r²SCAN+rVV10 against rev-vdW-DF2": {"on_each_member's_sign": {"agree": 2, "disagree": 0}, "on_each_pair's_order": {"agree": 1, "disagree": 0}, "mean_difference": -0.01, "mean_absolute_difference_as_percent_of_the_mean_size": 1.2, "mean_absolute_difference_in_changes_between_members_as_percent_of_their_mean_size": 13.3}, "optB88-vdW against rev-vdW-DF2": {"on_each_member's_sign": {"agree": 2, "disagree": 0}, "on_each_pair's_order": {"agree": 1, "disagree": 0}, "mean_difference": 0.16, "mean_absolute_difference_as_percent_of_the_mean_size": 19.4, "mean_absolute_difference_in_changes_between_members_as_percent_of_their_mean_size": 146.7}, "RPBE against rev-vdW-DF2": {"on_each_member's_sign": {"agree": 2, "disagree": 0}, "on_each_pair's_order": {"agree": 1, "disagree": 0}, "mean_difference": 0.505, "mean_absolute_difference_as_percent_of_the_mean_size": 61.2, "mean_absolute_difference_in_changes_between_members_as_percent_of_their_mean_size": 273.3}}}]}